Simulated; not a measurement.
{"formula": "TiNi4Ir", "space_group": "C2/m", "property": "orbital make-up of the electronic states", "method": {"name": "r²SCAN, with Löwdin's projections of the states", "program": "our DFT code", "known_error": "In our tests on 61 crystals, our DFT code and VASP agreed within 0.05 eV on a centre and 1 point on a share nine times in ten, but another choice of orbitals often changes a share by 10 to 60% of itself, and typically moves a centre by 0.1 eV, or by 0.3 for an early metal's d and 0.7 for a metal's p."}, "notes": ["Our DFT code projects the states on free atoms' orbitals, made orthogonal by Löwdin's method, and our own script averages over energy, so counts and shares are approximate.", "A shell's centre is the mean energy of the middle 80% of its filled states, over all its element's atoms, and its marks are the means around their 10% and 90% points. Its count includes its share of the bonds, so a formally empty shell has one too.", "Energies are from the Fermi level, and states are counted down to −12 eV, or −17 for Ti 3d. A shell may have gaps between its marks, so its centre is a mean and needn't be a level. Weight in a distant band can pull a mark far out, and the centre too.", "Densities of states are of both spins, and are converged to about 5%, except beside narrow peaks and in dips. Those at the Fermi level are averaged over about 0.1 eV, so beside a steep edge they take in its tail.", "The rest of the states lies in shells that aren't named, such as most elements' outer s, or in no orbital, as between the atoms. Most metals' empty p shells aren't projected on, so their neighbours' counts and shares take in part of that weight.", "These states are calculated without spin–orbit coupling, which would split Ir 5d."], "caution": "The crystal's structure or ground state is in some doubt; see the notes after the results.", "structure": {"cell": {"a": 4.424, "b": 7.673, "c": 4.397, "beta": 108.63}, "sites": [["Ti", "2a", 0, 0, 0], ["Ni", "4g", 0, 0.3327, 0], ["Ni", "4h", 0, 0.1723, 0.5], ["Ir", "2d", 0, 0.5, 0.5]], "relaxed_in": "r²SCAN", "starting_structure": "a calculated one from the Alexandria database"}, "values": {"filled_shells": {"Ti 3d": {"electrons_per_atom": 2.9, "centre_eV": -2.79, "lower_mark_eV": -5.3, "upper_mark_eV": -0.7}, "Ni 3d": {"electrons_per_atom": 8.8, "centre_eV": -2.08, "lower_mark_eV": -4.1, "upper_mark_eV": -0.7}, "Ir 5d": {"electrons_per_atom": 8.0, "centre_eV": -3.83, "lower_mark_eV": -5.5, "upper_mark_eV": -0.9}}, "states_at_the_fermi_level_per_eV_per_atom": 0.82, "mean_states_per_eV_per_atom_in_ranges_from_the_fermi_level": {"−1.5 to 0 eV": 1.6, "−0.3 to 0 eV": 0.87, "0 to 0.3 eV": 0.84, "0 to 1.5 eV": 0.72}, "shares_at_the_fermi_level_percent": {"Ni 3d": 59, "Ir 5d": 22, "Ti 3d": 9, "the rest": 9}, "states_at_the_fermi_level_per_eV_per_atom_of_its_element": {"Ti 3d": 0.45, "Ni 3d": 0.73, "Ir 5d": 1.1}}, "ground_state": {"method": "r²SCAN", "program": "our DFT code", "energy_above_hull_meV_per_atom": 83, "magnetic_order": "ferromagnetic", "kind_of_order_is_decided_in_this_method": false}, "notes_on_the_results": {"notes": ["Within 1.5 eV of the Fermi level the density of states, per eV and atom and averaged over about 0.1 eV, is highest (2.18) at −1.35 eV. Within 1.5 eV of the Fermi level it is lowest (0.56) at +1.20 eV.", "The remaining notes are on the crystal's structure and ground state.", "The magnetic order is undecided, since the lowest states are too close to rank with confidence. DFT often gives a metal weak moments that the real one lacks, so this one's may not be real.", "The moments vanish in a run with spin–orbit coupling, so the magnetic order that is given may exist only without it."]}, "run_times": {"this_property": ["Our DFT code, r²SCAN single point with density of states (6 atoms, 900 k-points, 5,184-point k-mesh for the density of states, spin-polarised): 73 s on 16 vCPUs (AMD EPYC)."]}}